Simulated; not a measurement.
{"formula": "CaRhIn4", "space_group": "Cmcm", "property": "Bader charges", "method": {"name": "r²SCAN, with Bader's analysis of the density", "program": "our DFT code", "known_error": "In our tests on over 100 crystals, our DFT code's and VASP's mean charges of an element differed by 0.01 e in the median, and by about 0.3 e at most, in perchlorates, where our DFT code's match a calculation with all the electrons."}, "notes": ["Sites are numbered by element in the order of the structure's list, and are given only where an element's atoms differ by 0.05 e or more.", "A Bader charge is not an oxidation state: in a salt it's usually smaller, and in an alloy it also counts how the atoms share the space.", "Our own script averages the atoms' charges, and gives any maximum of the density on a bond between two like atoms of a non-metal or metalloid to those atoms.", "Electrons between the atoms, as in an electride, count as an atom's unless the density has a maximum there."], "caution": "The crystal's structure or ground state is in some doubt; see the notes after the results.", "values": {"mean_charges_e": {"Ca": 1.38, "Rh": -1.15, "In": -0.06}, "charges_of_unlike_sites_e": {"In1": -0.33, "In2": -0.09, "In3": 0.09}, "mean_basin_volumes_Å3": {"Ca": 15.1, "Rh": 22.9, "In": 25.3}}, "structure": {"cell": {"a": 4.463, "b": 16.828, "c": 7.423}, "sites": [["Ca", "4c", 0, 0.3718, 0.25], ["Rh", "4c", 0, 0.7254, 0.25], ["In", "4a", 0, 0, 0], ["In", "4c", 0, 0.5677, 0.25], ["In", "8f", 0, 0.1848, 0.0485]], "relaxed_in": "r²SCAN", "starting_structure": "a calculated one from the Alexandria database"}, "ground_state": {"method": "r²SCAN", "program": "our DFT code", "energy_above_hull_meV_per_atom": 26, "magnetic_order": "none"}, "notes_on_the_results": {"notes": ["The remaining notes are on the crystal's structure and ground state.", "The crystal lies 26 meV per atom above another structure of this formula, one from the Materials Project in space group Pmma."]}, "run_times": {"this_property": ["Our DFT code, r²SCAN single point with Bader charges (12 atoms, 360 k-points): 23 s on 16 vCPUs (Intel Xeon)."]}}